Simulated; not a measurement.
{"formula": "La2MgHfO6", "space_group": "P2_1/c", "property": "phonon spectrum", "method": {"name": "harmonic phonons by finite displacements in r²SCAN", "program": "The DFT code for the forces and phonopy 4.13 for the interpolation, with our own scripts for the force constants and sums", "known_error": "In our tests of r²SCAN on insulators without moments, the highest optical frequency at Γ, without any longitudinal shift, was typically 1.3% from the measured one (91 crystals) and the entropy at 298 K 1.2% (62), with nine in ten within about 6 and 4%, but one soft polar mode was 30% too low."}, "notes": ["The force constants are from frozen waves at 8 distinct wavevectors, on a superlattice that is at least 11 Å across.", "The LO–TO splitting is from Born charges and ε∞ found by perturbation theory with r²SCAN.", "The sums over the modes are given whether or not the crystal survives to each temperature, and leave out anharmonicity and thermal expansion.", "An instability between the calculated wavevectors could be missed, as could a weak one to a uniform strain.", "The Debye temperature is that of a Debye spectrum with the same mean frequency, and can lie far from the usual one, which rests on the sound waves.", "The dispersion's lines are in the reciprocal axes of the conventional cell, and run from Γ up to the wave that doubles the primitive cell. A point with * is interpolated, which is least sure for the lowest branches, and can make a real mode imaginary. At ζ = 0 the longitudinal modes have their shift for that direction.", "Wavevectors q are in the reciprocal axes of the conventional cell.", "The values leave out spin–orbit coupling.", "The remaining notes are on the crystal's structure and ground state.", "The gap in r²SCAN is typically 20 to 30% too narrow, by our tests."], "values": {"has_imaginary_modes": false, "highest_frequency_cm-1": 695, "optical_frequencies_at_gamma_cm-1": [82, 91, 97, 99, 110, 119, 127, 135, 140, 142, 144, 151, 155, 158, 162, 166, 195, 207, 225, 235, 242, 247, 249, 251, 267, 295, 306, 306, 308, 309, 320, 322, 332, 337, 345, 349, 364, 367, 390, 408, 410, 416, 440, 464, 481, 502, 507, 510, 517, 518, 521, 525, 540, 546, 615, 684, 693], "frequencies_at_zone_boundary_cm-1": {"q = (0, 0, 1/2)": [63, 63, 66, 66, 98, 98, 108, 108, 115, 115, 120, 120, 144, 144, 151, 151, 174, 174, 185, 185, 215, 215, 241, 241, 258, 258, 266, 266, 299, 299, 308, 308, 322, 322, 330, 330, 343, 343, 354, 354, 401, 401, 409, 409, 466, 466, 468, 468, 507, 507, 514, 514, 523, 523, 541, 541, 620, 620, 691, 691], "q = (1/2, 1/2, 1/2)": [66, 66, 77, 77, 87, 87, 97, 97, 104, 104, 146, 146, 147, 147, 149, 149, 161, 161, 207, 207, 229, 229, 247, 247, 250, 250, 273, 273, 293, 293, 303, 303, 320, 320, 333, 333, 341, 341, 375, 375, 381, 381, 392, 392, 468, 468, 473, 473, 513, 513, 518, 518, 526, 526, 551, 551, 620, 620, 683, 683], "q = (0, 1/2, 1/2)": [66, 66, 73, 73, 87, 87, 98, 98, 106, 106, 136, 136, 154, 154, 168, 168, 172, 172, 197, 197, 210, 210, 233, 233, 245, 245, 289, 289, 306, 306, 308, 308, 336, 336, 338, 338, 347, 347, 358, 358, 378, 378, 401, 401, 447, 447, 471, 471, 492, 492, 500, 500, 544, 544, 560, 560, 622, 622, 691, 691], "q = (1/2, 0, 0)": [69, 72, 76, 80, 94, 97, 99, 101, 107, 112, 113, 133, 147, 152, 159, 163, 169, 173, 174, 187, 210, 215, 227, 229, 233, 256, 260, 283, 287, 299, 305, 307, 318, 332, 337, 342, 348, 349, 355, 364, 373, 374, 392, 412, 440, 455, 469, 476, 504, 507, 509, 510, 539, 550, 554, 561, 617, 626, 694, 695], "q = (0, 1/2, 0)": [72, 72, 80, 80, 94, 94, 98, 98, 116, 116, 121, 121, 148, 148, 165, 165, 172, 172, 198, 198, 214, 214, 236, 236, 265, 265, 273, 273, 290, 290, 318, 318, 327, 327, 335, 335, 354, 354, 368, 368, 380, 380, 390, 390, 459, 459, 469, 469, 500, 500, 514, 514, 522, 522, 559, 559, 624, 624, 688, 688], "q = (1/2, 0, 1/2)": [73, 73, 76, 76, 95, 95, 98, 98, 112, 112, 131, 131, 145, 145, 158, 158, 171, 171, 179, 179, 222, 222, 228, 228, 247, 247, 255, 255, 303, 303, 307, 307, 326, 326, 332, 332, 350, 350, 365, 365, 379, 379, 390, 390, 454, 454, 481, 481, 492, 492, 526, 526, 539, 539, 550, 550, 623, 623, 692, 692], "q = (1/2, 1/2, 0)": [79, 79, 83, 83, 89, 89, 92, 92, 100, 100, 127, 127, 155, 155, 161, 161, 173, 173, 208, 208, 214, 214, 231, 231, 258, 258, 279, 279, 287, 287, 304, 304, 321, 321, 330, 330, 364, 364, 370, 370, 377, 377, 388, 388, 464, 464, 470, 470, 503, 503, 523, 523, 532, 532, 549, 549, 622, 622, 685, 685]}, "dispersion_cm-1": {"(ζ, 0, 0)": {"ζ = 0": [0, 0, 0, 82, 91, 97, 99, 110, 119, 127, 136, 140, 142, 151, 151, 158, 162, 166, 175, 195, 207, 225, 241, 247, 249, 251, 267, 281, 295, 306, 306, 308, 311, 322, 323, 332, 343, 349, 364, 367, 390, 408, 410, 416, 440, 464, 481, 495, 503, 507, 510, 517, 519, 521, 525, 546, 615, 636, 684, 693], "ζ = 1/4*": [55, 57, 77, 79, 89, 93, 98, 110, 116, 121, 125, 128, 144, 150, 152, 157, 160, 169, 183, 185, 209, 232, 239, 240, 246, 246, 257, 272, 291, 298, 309, 313, 317, 327, 332, 339, 342, 351, 359, 362, 380, 394, 399, 404, 455, 458, 479, 480, 498, 502, 507, 526, 530, 535, 540, 546, 621, 631, 688, 695], "ζ = 1/2": [69, 72, 76, 80, 94, 97, 99, 101, 107, 112, 113, 133, 147, 152, 159, 163, 169, 173, 174, 187, 210, 215, 227, 229, 233, 256, 260, 283, 287, 299, 305, 307, 318, 332, 337, 342, 348, 349, 355, 364, 373, 374, 392, 412, 440, 455, 469, 476, 504, 507, 509, 510, 539, 550, 554, 561, 617, 626, 694, 695]}, "(0, ζ, 0)": {"ζ = 0": [0, 0, 0, 82, 91, 97, 99, 110, 119, 127, 135, 142, 144, 146, 155, 157, 158, 166, 175, 195, 207, 234, 235, 242, 247, 251, 267, 292, 303, 306, 308, 309, 311, 320, 330, 332, 337, 345, 364, 367, 384, 408, 410, 416, 440, 454, 474, 481, 502, 507, 517, 518, 520, 525, 540, 544, 615, 631, 684, 693], "ζ = 1/4*": [44, 51, 67, 83, 91, 93, 101, 112, 116, 119, 122, 135, 144, 149, 160, 160, 163, 171, 184, 196, 204, 235, 236, 237, 249, 261, 270, 286, 297, 298, 310, 319, 321, 326, 327, 338, 340, 346, 357, 373, 378, 398, 401, 408, 448, 458, 473, 478, 499, 502, 511, 512, 519, 526, 552, 553, 619, 628, 684, 692], "ζ = 1/2": [72, 72, 80, 80, 94, 94, 98, 98, 116, 116, 121, 121, 148, 148, 165, 165, 172, 172, 198, 198, 214, 214, 236, 236, 265, 265, 273, 273, 290, 290, 318, 318, 327, 327, 335, 335, 354, 354, 368, 368, 380, 380, 390, 390, 459, 459, 469, 469, 500, 500, 514, 514, 522, 522, 559, 559, 624, 624, 688, 688]}, "(0, 0, ζ)": {"ζ = 0": [0, 0, 0, 82, 91, 97, 99, 110, 119, 127, 140, 142, 142, 151, 154, 158, 162, 166, 171, 195, 207, 225, 236, 247, 249, 251, 267, 276, 295, 306, 306, 308, 320, 322, 324, 332, 345, 349, 364, 364, 390, 408, 410, 416, 439, 464, 472, 481, 502, 507, 510, 517, 521, 525, 536, 546, 615, 626, 684, 693], "ζ = 1/4*": [35, 37, 57, 79, 83, 99, 105, 108, 114, 121, 134, 137, 143, 146, 151, 154, 167, 174, 176, 192, 206, 233, 233, 242, 251, 255, 267, 274, 295, 303, 307, 311, 316, 326, 327, 329, 344, 349, 356, 360, 395, 407, 408, 413, 449, 465, 470, 478, 504, 510, 510, 518, 519, 525, 537, 545, 616, 624, 687, 693], "ζ = 1/2": [63, 63, 66, 66, 98, 98, 108, 108, 115, 115, 120, 120, 144, 144, 151, 151, 174, 174, 185, 185, 215, 215, 241, 241, 258, 258, 266, 266, 299, 299, 308, 308, 322, 322, 330, 330, 343, 343, 354, 354, 401, 401, 409, 409, 466, 466, 468, 468, 507, 507, 514, 514, 523, 523, 541, 541, 620, 620, 691, 691]}}, "density_of_states": {"bin_width_cm-1": 40, "percent_of_modes": [0, 5, 11, 9, 7, 7, 6, 9, 10, 7, 1, 6, 7, 7, 0, 3, 0, 3]}, "mean_frequency_cm-1": 311, "mean_frequency_by_element_cm-1": {"La": 131, "Mg": 327, "Hf": 168, "O": 392}, "debye_temperature_of_the_mean_frequency_K": 596, "widest_gap_cm-1": 54, "branch_groups": [{"branches": 44, "range_cm-1": [0, 416], "kinetic_energy_percent": {"O": 47, "La": 27, "Hf": 13, "Mg": 13}}, {"branches": 12, "range_cm-1": [439, 561], "kinetic_energy_percent": {"O": 95}}, {"branches": 2, "range_cm-1": [615, 639], "kinetic_energy_percent": {"O": 94}}, {"branches": 2, "range_cm-1": [683, 695], "kinetic_energy_percent": {"O": 98}}], "zero_point_energy_meV_per_atom": 57.8, "vibrational_free_energy_meV_per_atom": {"50 K": 58, "100 K": 56, "200 K": 45, "298 K": 26, "600 K": -70, "1000 K": -253}, "vibrational_entropy_J_per_K_mol_atoms": {"50 K": 1.7, "100 K": 5.9, "200 K": 14.8, "298 K": 22.2, "600 K": 37.6, "1000 K": 49.9}, "isochoric_heat_capacity_J_per_K_mol_atoms": {"50 K": 3.6, "100 K": 9.1, "200 K": 16.6, "298 K": 20.2, "600 K": 23.5, "1000 K": 24.4}, "isochoric_specific_heat_at_298_K_J_per_g_K": 0.35, "mean_on_site_force_constant_N_per_m": {"La": 186, "Mg": 162, "Hf": 402, "O": 166}, "rms_displacement_along_one_axis_at_298_K_Å": {"La": 0.073, "Mg": 0.07, "Hf": 0.058, "O": 0.084}, "rms_displacement_along_one_axis_at_0_K_Å": {"La": 0.034, "Mg": 0.048, "Hf": 0.027, "O": 0.058}, "rms_displacement_by_axis_at_298_K_Å": {"La": {"a": 0.072, "b": 0.074, "c": 0.072}, "Mg": {"a": 0.069, "b": 0.07, "c": 0.068}, "Hf": {"a": 0.058, "b": 0.059, "c": 0.058}, "O": {"a": 0.082, "b": 0.085, "c": 0.084}}}, "structure": {"cell": {"a": 5.66, "b": 5.761, "c": 9.833, "beta": 124.92}, "sites": [["La", "4e", 0.2384, 0.0419, 0.7489], ["Mg", "2a", 0, 0, 0], ["Hf", "2d", 0.5, 0, 0.5], ["O", "4e", 0.1581, 0.2042, 0.451], ["O", "4e", 0.2443, 0.7079, 0.4484], ["O", "4e", 0.3463, 0.0296, 0.2516]], "relaxed_in": "r²SCAN", "starting_structure": "a calculated one from the Alexandria database"}, "ground_state": {"method": "r²SCAN", "program": "dft", "energy_above_hull_meV_per_atom": 0, "magnetic_order": "none"}, "notes_on_the_results": {"notes": ["The optical frequencies at Γ are without the shift of the longitudinal modes, which takes none above the highest.", "The zone's boundary is listed only where a wave doubles the cell. The softest mode there has 52% of its kinetic energy on La, 35% on Hf and 12% on O, and moves the atoms mostly along a."]}, "run_times": {"this_property": ["r²SCAN single point, 37 runs (20 atoms, 32 k-points): 19 to 27 s each on 4 vCPUs (AMD EPYC), summing to 15 min.", "r²SCAN single point, 108 runs (40 atoms, 16 k-points): 11 to 19 s each on 16 vCPUs (AMD EPYC), summing to 27 min.", "r²SCAN DFPT permittivity and Born charges with their ground state (20 atoms, 36 k-points, further k-points of its own for the field's response): 21 s on 16 vCPUs (AMD EPYC).", "phonopy, phonon spectrum and thermal properties from given force constants (20 atoms): 5 s on 4 vCPUs (AMD EPYC).", "phonopy, phonon density of states from given force constants (20 atoms): 3 s on 4 vCPUs (AMD EPYC).", "phonopy, phonon dispersion from given force constants (20 atoms): 1 s on 4 vCPUs (AMD EPYC).", "Together these used 8.3 vCPU-hours."]}}